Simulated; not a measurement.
{"formula": "RbAg2IrCl8", "space_group": "P-1", "property": "Bader charges", "method": {"name": "r²SCAN+rVV10, with Bader's analysis of the density", "program": "our DFT code", "known_error": "In our tests on over 100 crystals, our DFT code's and VASP's mean charges of an element differed by 0.01 e in the median, and by about 0.3 e at most, in perchlorates, where our DFT code's match a calculation with all the electrons."}, "notes": ["Sites are numbered by element in the order of the structure's list, and are given only where an element's atoms differ by 0.05 e or more.", "A Bader charge is not an oxidation state: in a salt it's usually smaller, and in an alloy it also counts how the atoms share the space.", "Our own script averages the atoms' charges, and gives any maximum of the density on a bond between two like atoms of a non-metal or metalloid to those atoms.", "Electrons between the atoms, as in an electride, count as an atom's unless the density has a maximum there.", "The values leave out spin–orbit coupling.", "The remaining notes are on the crystal's structure and ground state.", "Without a U, r²SCAN+rVV10 can turn an insulating oxide or halide with moments into a metal.", "The magnetic orders were compared without spin–orbit coupling, which is strong on Ir, and can change which is lowest.", "r²SCAN+rVV10 can give a metal moments that are too large, or that the real one lacks, and can choose the wrong order."], "caution": "The crystal's structure or ground state is in some doubt; see the notes after the results.", "structure": {"cell": {"a": 6.268, "b": 6.226, "c": 7.847, "alpha": 77.23, "beta": 84.95, "gamma": 86.08}, "sites": [["Rb", "1a", 0, 0, 0], ["Ag", "2i", 0.466, 0.5316, 0.2258], ["Ir", "1g", 0, 0.5, 0.5], ["Cl", "2i", 0.0544, 0.5464, 0.7801], ["Cl", "2i", 0.1928, 0.8099, 0.3769], ["Cl", "2i", 0.317, 0.2851, 0.5081], ["Cl", "2i", 0.4869, 0.2168, 0.0652]], "relaxed_in": "r²SCAN+rVV10", "starting_structure": "a calculated one from the Alexandria database"}, "values": {"mean_charges_e": {"Rb": 0.88, "Ag": 0.75, "Ir": 1.2, "Cl": -0.45}, "charges_of_unlike_sites_e": {"Cl1": -0.49, "Cl2": -0.43, "Cl3": -0.38, "Cl4": -0.49}, "mean_basin_volumes_Å3": {"Rb": 27.6, "Ag": 18.4, "Ir": 13.9, "Cl": 27.2}}, "ground_state": {"method": "r²SCAN+rVV10", "program": "our DFT code", "energy_above_hull_meV_per_atom": 45, "magnetic_order": "ferromagnetic"}, "notes_on_the_results": {"notes": ["The remaining notes are on the crystal's structure and ground state.", "The crystal's relaxation moved far from the starting structure.", "Spin–orbit coupling takes the ground state's density of states at the Fermi level from 0.44 to 0.63 per eV per atom. So large a change may come from a sharp peak, and is then unreliable.", "Spin–orbit coupling takes the ground state's largest spin moment from 0.42 to 0.26 μB."]}, "run_times": {"this_property": ["Our DFT code, r²SCAN+rVV10 single point with Bader charges (12 atoms, 336 k-points, spin-polarised): 2.7 min on 16 vCPUs (Intel Xeon)."]}}